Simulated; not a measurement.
{"formula": "Rb2CdSbH", "space_group": "P2_1/m", "property": "refractive index and optical absorption", "method": {"name": "r²SCAN+rVV10 by independent particles, moved to HSE06's gap, without excitons, local fields, phonons or spin–orbit coupling", "program": "dft", "known_error": "In our tests on 54 crystals with direct gaps over 1.2 eV, it missed the refractive index measured below the gap by 3% on average, while Abbe numbers were about a quarter too high, and absorption near the edge was often only half the measured."}, "notes": ["If p, d or f levels of Sb form a band edge, spin–orbit coupling mixes them, which can shrink the spread between polarisations.", "The onsets share the error of HSE06's gap. In our tests on 150 semiconductors to which it gave 1 to 4 eV, HSE06 missed the measured gap by 0.3 eV on average, and was up to about 1 eV too narrow in ionic ones.", "Coordinates of k are in the reciprocal axes of the conventional cell.", "The remaining notes are on the crystal's structure and ground state.", "The gap in r²SCAN+rVV10 is typically 20 to 30% too narrow, by our tests."], "caution": "Some of these results are doubtful; see the notes after them.", "structure": {"cell": {"a": 7.515, "b": 4.746, "c": 9.85, "beta": 108.06}, "sites": [["Rb", "2e", 0.1838, 0.25, 0.4003], ["Rb", "2e", 0.2169, 0.25, 0.9576], ["Cd", "2e", 0.5517, 0.25, 0.7544], ["Sb", "2e", 0.6515, 0.25, 0.2905], ["H", "2e", 0.8123, 0.25, 0.8276]], "relaxed_in": "r²SCAN+rVV10", "starting_structure": "a calculated one from the Alexandria database"}, "values": {"refractive_index_at_long_wavelengths": 2.45, "electronic_permittivity": 5.99, "refractive_index_at_589_nm": 3.15, "refractive_index_at_589_nm_by_polarisation": {"at 29° from a": 2.62, "at 11° from c": 2.78, "along b": 3.88}, "birefringence_at_long_wavelengths": 0.512, "birefringence_at_589_nm": 1.261, "abbe_number": null, "onset_of_direct_absorption_at_1_per_μm_eV": 2.2, "onset_above_band_gap_eV": 0.12, "onset_of_direct_absorption_at_10_per_μm_eV": 2.33, "direct_absorption_at_589_nm_per_μm": 0, "efficiency_of_an_ideal_solar_cell_0.5_μm_thick_by_direct_absorption_percent": 17.3}, "ground_state": {"method": "r²SCAN+rVV10", "program": "dft", "energy_above_hull_meV_per_atom": 14, "magnetic_order": "none"}, "notes_on_the_results": {"notes": ["Every transition is moved up by 0.35 eV, which makes the least direct gap 2.20 eV, as in HSE06. The band gap in HSE06 is 2.07 eV, and without phonons nothing is absorbed between the two.", "The transition across r²SCAN+rVV10's least direct gap, at the zone-boundary point k = (0.5, 0, 0), is allowed: its Kane energy 2|p|²/m is 6.64 eV, as a mean over polarisations. That is summed over the 2 transitions within about 0.03 eV of the lowest.", "Some polarisation reaches 1 per μm at 2.20 eV, and at 2.43 eV all of them do, a spread of 0.23 eV. The first polarisation lies along b and the last perpendicular to the bc plane, 90° apart.", "Up to 9 eV, the mean ε₂, smoothed by 0.1 eV, has a peak of 10 at 2.8 eV.", "The mean index rises by 0.8008 from 656 to 486 nm, for an Abbe number of 2.7, which doesn't count, since the crystal absorbs at or near those wavelengths.", "Sunlight (AM1.5G) offers 13.1 mA/cm² above the band gap of 2.07 eV, of which a film 500 nm thick on a mirror, with no reflection at its front, absorbs 10.6 by direct transitions. With only the radiative loss of a perfect absorber with that gap, a film's efficiency would be 17.3%.", "Spin–orbit coupling, which is left out, narrows the least direct gap by 0.11 eV, and may move the onsets by as much. The absorption at 589 nm could then be much stronger."]}, "run_times": {"this_property": ["HSE06 single point with band energies (10 atoms, 45 k-points, bands at 13 k-points): 36 s on 16 vCPUs (Intel Xeon).", "r²SCAN+rVV10 single point with independent-particle optics (10 atoms, 50 k-points, 112 bands, k·p interpolation between the k-points): 27 s on 4 vCPUs (AMD EPYC).", "r²SCAN+rVV10 single point with independent-particle optics (10 atoms, 50 k-points, 1 k-point for the optics, 21 empty bands): 14 s on 4 vCPUs (AMD EPYC).", "Together these used 12 vCPU-minutes."]}}